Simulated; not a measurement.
{"material": "P4/mmm MnPt(001) on Fm-3m Cu(100)", "family": "joints between two conductors", "design": {"substrate": "Cu", "film": "MnPt", "fit": 1}, "method": "One abrupt interface between two stoichiometric slabs in vacuum, at 0 K, with the film strained to the substrate. Indices are on the axes of each space group's standard setting. Each crystal was relaxed beforehand in r²SCAN+rVV10 in VASP. The learned potential PET-MAD ranked its faces and endings, and with D3 chose the arrangement, and but for magnetic metals and some other magnets set the film's thinning and inner displacements and each slab's far face, which DFT holds as they are. r²SCAN+rVV10 in our DFT code (PAW, 480 eV, dipole correction) relaxed up to 6 Å on each side of the interface, and the same atoms of each slab alone, for up to three pairs of endings. The values are those of the pair with the highest work of separation less the cost of its two cuts, which is the potential's less what the bare slabs gain in DFT.", "check_against_measurements": {"summary": "The works were compared with published values for 30 pairs. The 6 pairs of solid elements, whose values rest on estimated surface energies, were 0.27 J/m² off (root mean square), but the 24 of a metal on a carbide, nitride or boride, mostly measured as liquid drops and then raised by 28% (the median by which the solid metals' calculated surface energies exceed their liquids' measured surface tensions), were 1.3 J/m² too high on average, and their differences hardly beat predicting none (1.15 against 1.26 J/m²). The work functions of 41 faces, nearly all of elements, were 0.31 eV off, and 0.11 eV too low on average. Works between other compounds, and the distance, are unchecked. About a fifth of the library was added after this comparison: most of its magnets, ordered alloys and semimetals, every crystal of over 24 atoms, and those with Pr, Nd or a noble gas.", "properties": {"work of separation": {"bar": "missed, with an error in a change of 1.18 J/m², against a bar of 0.45 and 1.44 for predicting no change", "least_change_taken_as_resolved": "1.45 J/m²"}, "contact potential": {"bar": "missed, with an error in a change of 0.41 eV, against a bar of 0.30 and 0.82 for predicting no change", "least_change_taken_as_resolved": "0.45 eV"}}}, "warnings": ["r²SCAN often makes a magnetic metal's moments too large, as it may MnPt's.", "Nothing tests how far the two crystals would react in time, or whether this interface could be grown. Other faces, endings or oxygen contents can give very different values."], "substrate": {"formula": "Cu", "space_group": "Fm-3m", "lattice_lengths_A": [3.569, 3.569, 3.569], "face": "(100)", "cells_in_the_ending": 1, "outer_planes_before_relaxing": "Cu, Cu at 1.8 Å", "bare_work_function_eV": 4.6}, "film": {"formula": "MnPt", "space_group": "P4/mmm", "lattice_lengths_A": [2.826, 2.826, 3.649], "face": "(001)", "cells_in_the_ending": 1, "outer_planes_before_relaxing": "Pt₂, Mn₂ at 1.8 Å", "on_the_relaxed_bare_face": "each element's outermost atom lies at a depth of 0.0 Å for Pt and 1.7 Å for Mn", "note": "The lattice lengths are the unstrained crystal's, and the bare levels the strained film's.", "bare_work_function_eV": 5.18}, "fit": "2 cells of MnPt(001) on 5 of Cu(100), with [100] along [01-3], in 31.9 Å² and 67 atoms; the film is strained by −0.1% and −0.1% in the plane and +0.1% along its normal", "values": {"work_of_separation_J_per_m2": 3.51, "shortest_distance_across_A": 2.44, "contact_potential_eV": 0.58}, "standard_errors": {}, "definitions": {"work_of_separation_J_per_m2": "The energy to part the interface into two relaxed slabs, with the film still strained.", "shortest_distance_across_A": "The shortest distance between an atom of the substrate and one of the film.", "contact_potential_eV": "The film's work function less the substrate's, on the bare faces that join."}, "search": ["the learned potential PET-MAD, with D3's dispersion, relaxed 32 placings of 2 pairs of endings, and has a work of separation of 3.71 J/m² for this one", "MnPt ends, before relaxing and in one cell of its face, in Pt₂, Mn₂ at 1.8 Å", "the potential has no spin, and was given V in place of Mn", "in the search, magnetic MnPt kept its bulk's structure throughout"], "other_endings": ["in the same DFT with MnPt ending in Mn₂, Pt₂ at 1.8 Å, which ranks 0.61 J/m² behind: contact potential −0.13 eV and work of separation 3.01 J/m², with a bare work function of 4.47 eV for MnPt and Mn–Cu nearest across (its joined cell's furthest atom, of Cu, moved 0.24 Å)"], "bonding": "shortest distance across 2.44 Å (Pt–Cu, the film's atom first); contacts within 1.17 times their covalent radii and 0.7 Å of both atoms' shortest: Pt–Cu 37.7 per nm² at 2.44–2.95 Å", "magnetism": ["bulk MnPt is antiferromagnetic, with 4.0 µB on Mn, which came lowest from 6 collinear starts in VASP's r²SCAN before it was relaxed, by 72 meV for each magnetic atom; longer and non-collinear orders weren't tried, and the real crystal's may differ", "in our DFT code's spheres, which differ from VASP's, its magnetic atoms nearest the interface have 3.9 to 4.0 µB on Mn, against 4.0 µB on Mn at the bare face; inside the slab they have 4.0 µB on Mn", "MnPt's cells are counted as magnetic ones, and its slab's moments needn't cancel", "with spins started as in the bulk, the joined cell has 0.0 µB, and its parts 0.0"], "moments_of_the_structures_atoms_bohr_magnetons": [-0.0, -0.0, 0.0, -0.0, -0.0, 0.0, -0.01, -0.0, -0.0, 0.0, -0.0, -0.0, 0.0, -0.0, -0.0, 0.0, 0.0, 0.0, -0.0, -0.01, -0.01, -0.0, -0.0, 0.0, -0.0, -0.0, 0.0, -0.01, 0.0, -0.0, -0.0, -0.0, -0.0, 0.0, 0.03, 4.26, -4.26, 0.0, 0.0, 4.02, -4.02, 0.0, 0.0, 4.01, -4.01, 0.0, -0.0, 3.94, -3.96, 0.0, 0.0, 4.26, -4.26, 0.0, 0.0, 4.02, -4.02, 0.0, 0.0, 4.01, -4.01, -0.0, 0.0, 3.93, -3.96, 0.0, 0.0], "structure": {"cell_A": [[2.524, 5.048, 0.0], [-5.048, 2.524, 0.0], [0.0, 0.0, 40.32]], "symbols": "Cu Cu Cu Cu Cu Cu Cu Cu Cu Cu Cu Cu Cu Cu Cu Cu Cu Cu Cu Cu Cu Cu Cu Cu Cu Cu Cu Cu Cu Cu Cu Cu Cu Cu Cu Mn Mn Pt Pt Mn Mn Pt Pt Mn Mn Pt Pt Mn Mn Pt Pt Mn Mn Pt Pt Mn Mn Pt Pt Mn Mn Pt Pt Mn Mn Pt Pt", "substrate_atoms": 35, "positions_from_the_learned_potential_A": [[-2.52, 2.52, 7.42], [-1.26, 3.78, 9.14], [-2.52, 2.52, 10.92], [-1.26, 3.79, 12.67], [-2.51, 2.53, 14.43], [-1.23, 3.83, 16.19], [-2.47, 2.61, 17.86], [-2.52, 5.05, 7.42], [-1.26, 6.31, 9.14], [-2.52, 5.05, 10.92], [-1.26, 6.31, 12.67], [-2.52, 5.06, 14.43], [-1.22, 6.29, 16.19], [-2.63, 5.09, 17.86], [-2.52, 7.57, 7.42], [-3.79, 3.78, 9.14], [-5.05, 2.52, 10.92], [-3.79, 3.79, 12.67], [-2.52, 7.56, 14.42], [-3.8, 3.78, 16.14], [-2.43, 7.5, 17.91], [0.0, 2.52, 7.42], [1.26, 3.78, 9.14], [0.0, 2.52, 10.92], [1.26, 3.79, 12.67], [-0.01, 2.52, 14.42], [1.22, 3.81, 16.18], [-0.06, 2.42, 17.9], [0.0, 5.05, 7.42], [-1.26, 1.26, 9.14], [0.0, 5.05, 10.92], [-1.26, 1.26, 12.67], [-0.0, 5.05, 14.39], [-1.28, 1.22, 16.19], [-0.01, 5.07, 18.18], [-2.52, 6.4, 32.9], [0.01, 5.14, 32.9], [-1.89, 4.51, 31.07], [-3.15, 1.99, 31.07], [-2.52, 6.4, 29.25], [0.01, 5.14, 29.25], [-1.89, 4.51, 27.42], [-3.15, 1.99, 27.42], [-2.52, 6.4, 25.59], [0.01, 5.14, 25.59], [-1.89, 4.51, 23.76], [-3.15, 1.99, 23.76], [-2.52, 6.4, 21.94], [0.01, 5.14, 21.94], [-1.89, 4.51, 20.11], [-3.15, 1.99, 20.11], [-1.26, 2.62, 32.9], [-3.78, 3.88, 32.9], [-0.63, 0.72, 31.07], [0.64, 3.25, 31.07], [-1.26, 2.62, 29.25], [-3.78, 3.88, 29.25], [-0.63, 0.72, 27.42], [0.64, 3.25, 27.42], [-1.26, 2.62, 25.59], [-3.78, 3.88, 25.59], [-0.63, 0.72, 23.76], [0.64, 3.25, 23.76], [-1.26, 2.62, 21.94], [-3.78, 3.88, 21.94], [-0.63, 0.72, 20.11], [0.64, 3.25, 20.11]], "relaxed_positions_A": [[-2.52, 2.52, 7.42], [-1.26, 3.78, 9.14], [-2.52, 2.52, 10.92], [-1.26, 3.79, 12.67], [-2.52, 2.52, 14.45], [-1.24, 3.82, 16.22], [-2.47, 2.61, 17.92], [-2.52, 5.05, 7.42], [-1.26, 6.31, 9.14], [-2.52, 5.05, 10.92], [-1.26, 6.31, 12.67], [-2.53, 5.05, 14.45], [-1.23, 6.29, 16.22], [-2.62, 5.09, 17.91], [-2.52, 7.57, 7.42], [-3.79, 3.78, 9.14], [-5.05, 2.52, 10.92], [-3.79, 3.79, 12.67], [-2.53, 7.56, 14.44], [-3.8, 3.78, 16.18], [-2.44, 7.5, 17.95], [0.0, 2.52, 7.42], [1.26, 3.78, 9.14], [0.0, 2.52, 10.92], [1.26, 3.79, 12.67], [-0.01, 2.52, 14.44], [1.23, 3.81, 16.22], [-0.05, 2.43, 17.94], [0.0, 5.05, 7.42], [-1.26, 1.26, 9.14], [0.0, 5.05, 10.92], [-1.26, 1.26, 12.67], [-0.0, 5.05, 14.42], [-1.28, 1.23, 16.22], [-0.01, 5.07, 18.22], [-2.52, 6.4, 32.87], [0.01, 5.14, 32.87], [-1.89, 4.51, 31.04], [-3.15, 1.98, 31.04], [-2.52, 6.4, 29.21], [0.01, 5.14, 29.21], [-1.89, 4.51, 27.39], [-3.15, 1.98, 27.39], [-2.52, 6.4, 25.56], [0.01, 5.14, 25.56], [-1.89, 4.51, 23.75], [-3.15, 1.99, 23.75], [-2.52, 6.4, 21.91], [0.01, 5.14, 21.91], [-1.86, 4.45, 20.15], [-3.21, 1.96, 20.15], [-1.26, 2.62, 32.87], [-3.78, 3.88, 32.87], [-0.63, 0.72, 31.04], [0.64, 3.25, 31.04], [-1.26, 2.62, 29.21], [-3.78, 3.88, 29.21], [-0.63, 0.72, 27.39], [0.64, 3.25, 27.39], [-1.26, 2.62, 25.56], [-3.78, 3.88, 25.56], [-0.63, 0.72, 23.75], [0.64, 3.25, 23.75], [-1.25, 2.62, 21.91], [-3.79, 3.88, 21.9], [-0.65, 0.79, 20.13], [0.71, 3.27, 20.13]], "largest_force_eV_per_A": 0.052}, "run_times": ["structure search with the learned potential PET-MAD and D3 (67 atoms): 176 s on 16 vCPUs (AMD EPYC).", "r²SCAN+rVV10 relaxation of a slab in our DFT code, 5 runs (32 to 67 atoms): 54 to 1,499 s each on 16 vCPUs (AMD EPYC, Intel Xeon).", "r²SCAN+rVV10 single point of a slab in our DFT code, 5 runs (32 to 67 atoms): 39 to 471 s each on 16 vCPUs (Intel Xeon)."]}